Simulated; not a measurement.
{"formula": "Na4WO5", "space_group": "P-1", "property": "infrared spectrum", "method": {"name": "r²SCAN, from the harmonic vibrations at Γ and the Born charges", "program": "our DFT code", "known_error": "In our tests of r²SCAN on 200 measured infrared and Raman lines of 41 crystals, half of the frequencies were within 1.6% and nine in ten within 7%, soft ones worst, but no intensity was compared with a measurement."}, "notes": ["By symmetry, the optical modes are 27Ag, seen in Raman spectra alone; and 30Au, seen in infrared spectra alone.", "Only a few kinds of bond are examined in naming a mode's motion, so it may also stretch others.", "The lines are at their harmonic, transverse frequencies. Stability away from Γ wasn't calculated. Intensities are areas, averaged over directions and for a mole of the formula as it's written. A relative one has the largest as 100, and is null where symmetry forbids the line. Only the main shares of the kinetic energy are given.", "The values leave out spin–orbit coupling.", "The remaining notes are on the crystal's structure and ground state.", "In a wide-gap oxide of Ti, V, Nb, Ta, Mo or W, the gap in r²SCAN is typically 0 to 15% below the measured edge of absorption, by our tests."], "structure": {"cell": {"a": 5.635, "b": 5.657, "c": 8.425, "alpha": 101.3, "beta": 109.23, "gamma": 102.13}, "sites": [["Na", "1a", 0, 0, 0], ["Na", "1g", 0, 0.5, 0.5], ["Na", "2i", 0.1947, 0.4873, 0.9042], ["Na", "2i", 0.1977, 0.0019, 0.3974], ["Na", "2i", 0.378, 0.49, 0.2918], ["W", "2i", 0.3974, 0.9978, 0.793], ["O", "2i", 0.0642, 0.7796, 0.7585], ["O", "2i", 0.2402, 0.2107, 0.6841], ["O", "2i", 0.2602, 0.7864, 0.1563], ["O", "2i", 0.4076, 0.7802, 0.5995], ["O", "2i", 0.4222, 0.1923, 0.0363]], "relaxed_in": "r²SCAN", "starting_structure": "a calculated one from the Materials Project"}, "values": {"infrared_active_lines": 30, "strongest_line_cm-1": 562, "its_intensity_km_per_mol": 954, "total_intensity_km_per_mol": 5672, "highest_polar_longitudinal_frequency_cm-1": 796, "lines": [{"frequency_cm-1": 57, "symmetry": "Ag", "relative_intensity": null, "raman_active": true, "kinetic_energy": "W 79%", "motion": "turns W₂O₁₀ groups"}, {"frequency_cm-1": 71, "symmetry": "Au", "relative_intensity": 8, "raman_active": false, "kinetic_energy": "Na 93%"}, {"frequency_cm-1": 101, "symmetry": "Au", "relative_intensity": 10, "raman_active": false, "kinetic_energy": "Na 88%"}, {"frequency_cm-1": 119, "symmetry": "Ag", "relative_intensity": null, "raman_active": true, "kinetic_energy": "W 64%, O 20%, Na 16%", "motion": "turns W₂O₁₀ groups"}, {"frequency_cm-1": 133, "symmetry": "Ag", "relative_intensity": null, "raman_active": true, "kinetic_energy": "Na 88%"}, {"frequency_cm-1": 160, "symmetry": "Au", "relative_intensity": 7, "raman_active": false, "kinetic_energy": "Na 86%"}, {"frequency_cm-1": 166, "symmetry": "Au", "relative_intensity": 0, "raman_active": false, "kinetic_energy": "Na 84%, O 15%"}, {"frequency_cm-1": 173, "symmetry": "Ag", "relative_intensity": null, "raman_active": true, "kinetic_energy": "Na 64%, W 32%"}, {"frequency_cm-1": 176, "symmetry": "Ag", "relative_intensity": null, "raman_active": true, "kinetic_energy": "Na 59%, W 22%, O 19%"}, {"frequency_cm-1": 179, "symmetry": "Au", "relative_intensity": 3, "raman_active": false, "kinetic_energy": "Na 85%"}, {"frequency_cm-1": 189, "symmetry": "Ag", "relative_intensity": null, "raman_active": true, "kinetic_energy": "Na 70%, W 25%"}, {"frequency_cm-1": 201, "symmetry": "Au", "relative_intensity": 6, "raman_active": false, "kinetic_energy": "Na 81%"}, {"frequency_cm-1": 205, "symmetry": "Au", "relative_intensity": 2, "raman_active": false, "kinetic_energy": "Na 80%"}, {"frequency_cm-1": 207, "symmetry": "Ag", "relative_intensity": null, "raman_active": true, "kinetic_energy": "Na 87%"}, {"frequency_cm-1": 212, "symmetry": "Ag", "relative_intensity": null, "raman_active": true, "kinetic_energy": "Na 67%, O 31%"}, {"frequency_cm-1": 221, "symmetry": "Au", "relative_intensity": 8, "raman_active": false, "kinetic_energy": "Na 90%"}, {"frequency_cm-1": 228, "symmetry": "Ag", "relative_intensity": null, "raman_active": true, "kinetic_energy": "Na 68%, O 22%"}, {"frequency_cm-1": 228, "symmetry": "Au", "relative_intensity": 2, "raman_active": false, "kinetic_energy": "Na 82%"}, {"frequency_cm-1": 238, "symmetry": "Au", "relative_intensity": 2, "raman_active": false, "kinetic_energy": "Na 70%, O 26%"}, {"frequency_cm-1": 245, "symmetry": "Au", "relative_intensity": 8, "raman_active": false, "kinetic_energy": "Na 84%"}, {"frequency_cm-1": 246, "symmetry": "Ag", "relative_intensity": null, "raman_active": true, "kinetic_energy": "Na 94%"}, {"frequency_cm-1": 249, "symmetry": "Au", "relative_intensity": 6, "raman_active": false, "kinetic_energy": "Na 88%"}, {"frequency_cm-1": 251, "symmetry": "Ag", "relative_intensity": null, "raman_active": true, "kinetic_energy": "Na 63%, O 36%"}, {"frequency_cm-1": 264, "symmetry": "Au", "relative_intensity": 27, "raman_active": false, "kinetic_energy": "Na 71%, O 27%"}, {"frequency_cm-1": 278, "symmetry": "Ag", "relative_intensity": null, "raman_active": true, "kinetic_energy": "O 69%, Na 30%"}, {"frequency_cm-1": 285, "symmetry": "Au", "relative_intensity": 13, "raman_active": false, "kinetic_energy": "Na 49%, O 49%"}, {"frequency_cm-1": 286, "symmetry": "Ag", "relative_intensity": null, "raman_active": true, "kinetic_energy": "Na 47%, O 47%"}, {"frequency_cm-1": 292, "symmetry": "Ag", "relative_intensity": null, "raman_active": true, "kinetic_energy": "Na 75%, O 20%"}, {"frequency_cm-1": 297, "symmetry": "Au", "relative_intensity": 6, "raman_active": false, "kinetic_energy": "Na 52%, O 43%"}, {"frequency_cm-1": 302, "symmetry": "Au", "relative_intensity": 9, "raman_active": false, "kinetic_energy": "Na 65%, O 35%"}, {"frequency_cm-1": 306, "symmetry": "Ag", "relative_intensity": null, "raman_active": true, "kinetic_energy": "O 87%", "motion": "bends W₂O₁₀ groups"}, {"frequency_cm-1": 315, "symmetry": "Au", "relative_intensity": 17, "raman_active": false, "kinetic_energy": "Na 60%, O 38%"}, {"frequency_cm-1": 329, "symmetry": "Ag", "relative_intensity": null, "raman_active": true, "kinetic_energy": "O 78%, Na 17%", "motion": "bends W₂O₁₀ groups"}, {"frequency_cm-1": 331, "symmetry": "Au", "relative_intensity": 2, "raman_active": false, "kinetic_energy": "O 67%, Na 32%", "motion": "bends W₂O₁₀ groups"}, {"frequency_cm-1": 351, "symmetry": "Ag", "relative_intensity": null, "raman_active": true, "kinetic_energy": "O 83%, Na 17%", "motion": "bends W₂O₁₀ groups"}, {"frequency_cm-1": 352, "symmetry": "Au", "relative_intensity": 30, "raman_active": false, "kinetic_energy": "O 75%, Na 21%", "motion": "bends W₂O₁₀ groups"}, {"frequency_cm-1": 361, "symmetry": "Au", "relative_intensity": 48, "raman_active": false, "kinetic_energy": "O 78%", "motion": "bends W₂O₁₀ groups"}, {"frequency_cm-1": 374, "symmetry": "Au", "relative_intensity": 14, "raman_active": false, "kinetic_energy": "O 86%", "motion": "bends W₂O₁₀ groups"}, {"frequency_cm-1": 375, "symmetry": "Ag", "relative_intensity": null, "raman_active": true, "kinetic_energy": "O 97%", "motion": "bends W₂O₁₀ groups"}, {"frequency_cm-1": 387, "symmetry": "Au", "relative_intensity": 43, "raman_active": false, "kinetic_energy": "O 76%", "motion": "stretches W–O"}, {"frequency_cm-1": 421, "symmetry": "Au", "relative_intensity": 73, "raman_active": false, "kinetic_energy": "O 77%", "motion": "bends W₂O₁₀ groups"}, {"frequency_cm-1": 430, "symmetry": "Ag", "relative_intensity": null, "raman_active": true, "kinetic_energy": "O 90%", "motion": "bends W₂O₁₀ groups"}, {"frequency_cm-1": 447, "symmetry": "Ag", "relative_intensity": null, "raman_active": true, "kinetic_energy": "O 92%", "motion": "bends W₂O₁₀ groups"}, {"frequency_cm-1": 462, "symmetry": "Au", "relative_intensity": 2, "raman_active": false, "kinetic_energy": "O 96%", "motion": "bends W₂O₁₀ groups"}, {"frequency_cm-1": 482, "symmetry": "Ag", "relative_intensity": null, "raman_active": true, "kinetic_energy": "O 99%", "motion": "stretches W–O antisymmetrically"}, {"frequency_cm-1": 484, "symmetry": "Au", "relative_intensity": 2, "raman_active": false, "kinetic_energy": "O 96%", "motion": "bends W₂O₁₀ groups"}, {"frequency_cm-1": 487, "symmetry": "Ag", "relative_intensity": null, "raman_active": true, "kinetic_energy": "O 99%", "motion": "bends W₂O₁₀ groups"}, {"frequency_cm-1": 516, "symmetry": "Au", "relative_intensity": 44, "raman_active": false, "kinetic_energy": "O 94%", "motion": "stretches W–O"}, {"frequency_cm-1": 533, "symmetry": "Ag", "relative_intensity": null, "raman_active": true, "kinetic_energy": "O 98%", "motion": "stretches W–O symmetrically"}, {"frequency_cm-1": 546, "symmetry": "Ag", "relative_intensity": null, "raman_active": true, "kinetic_energy": "O 93%", "motion": "stretches W–O antisymmetrically"}, {"frequency_cm-1": 562, "symmetry": "Au", "relative_intensity": 100, "raman_active": false, "kinetic_energy": "O 91%", "motion": "stretches W–O antisymmetrically"}, {"frequency_cm-1": 616, "symmetry": "Au", "relative_intensity": 23, "raman_active": false, "kinetic_energy": "O 97%", "motion": "stretches W–O antisymmetrically"}, {"frequency_cm-1": 645, "symmetry": "Ag", "relative_intensity": null, "raman_active": true, "kinetic_energy": "O 95%", "motion": "stretches W–O antisymmetrically"}, {"frequency_cm-1": 660, "symmetry": "Ag", "relative_intensity": null, "raman_active": true, "kinetic_energy": "O 93%", "motion": "stretches W–O antisymmetrically"}, {"frequency_cm-1": 667, "symmetry": "Au", "relative_intensity": 70, "raman_active": false, "kinetic_energy": "O 91%", "motion": "stretches W–O antisymmetrically"}, {"frequency_cm-1": 774, "symmetry": "Au", "relative_intensity": 11, "raman_active": false, "kinetic_energy": "O 100%", "motion": "stretches W–O"}, {"frequency_cm-1": 791, "symmetry": "Ag", "relative_intensity": null, "raman_active": true, "kinetic_energy": "O 98%", "motion": "stretches W–O symmetrically"}]}, "ground_state": {"method": "r²SCAN", "program": "our DFT code", "energy_above_hull_meV_per_atom": 0, "magnetic_order": "none"}, "notes_on_the_results": {"notes": ["The Born charges, as means over directions and each element's atoms, are 1.07 for Na, 5.64 for W and −1.99 for O. A line's dipole needn't follow from the mean Born charges, since their principal values run from 0.55 to 1.48 for Na and from −3.47 to −1.08 for O.", "The remaining notes are on the crystal's structure and ground state.", "An estimate puts this formula's other structure higher. It rests on a stored DFT result in VASP's r²SCAN+rVV10, shifted by a fit to the scale of our DFT code's r²SCAN. Only the shift depends on a structure that a learned potential relaxed."]}, "run_times": {"this_property": ["Our DFT code, r²SCAN DFPT Γ-point phonons, permittivity and Born charges with their ground state (20 atoms, 48 k-points, further k-points of its own for the field's response): 28 s on 16 vCPUs (AMD EPYC)."]}}